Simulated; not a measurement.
{"formula": "Sc2Ru5P3", "space_group": "Cmc2_1", "property": "relaxed structure and formation energy", "method": {"name": "r²SCAN", "program": "dft", "known_error": "On compounds other than oxides and halides in our tests, it missed measured formation enthalpies by 0.06 eV per atom and volumes by 1.6% on average. Its competing phases and elements may have used any of our builds. Put on one zero, their energies agreed within 0.13 meV per atom in nine of ten, but about one magnetic run in fifty ended in another state."}, "notes": ["A learned potential took the relaxation's first steps, and DFT finished it. No distortion of lower symmetry was looked for, except any that an order of spins or orbitals brings, so the crystal may be unstable against one.", "The hull is built from a list of measured and predicted phases of these elements, in the same method. Most of those were relaxed by a learned potential and then loosely by DFT, which in a few left the potential's cell as it was.", "In our tests the cohesive energies of 22 transition metals missed by 0.4 eV per atom on average, and a compound carries its elements' errors in proportion.", "The states at the Fermi level are averaged over about 0.1 eV.", "A label such as Sc1 counts that element's sites, in the structure's order.", "The formation energy is relative to hcp Sc (ferromagnetic in r²SCAN, unlike the real metal; the moments lower that metal by about 40 meV per Sc atom), hcp Ru and black P (measured enthalpies usually start from red P or else from white P, which lies higher).", "Our list of phases has no other structure of this formula, so none was compared."], "values": {"formation_energy_eV_per_atom": -0.875, "energy_above_hull_meV_per_atom": 76, "cohesive_energy_eV_per_atom": 5.84, "band_gap_eV": 0.0, "states_at_fermi_level_per_eV_per_atom": 0.42, "unenhanced_sommerfeld_coefficient_mJ_per_K2_per_mol_of_atoms": 0.99, "density_g_per_cm3": 8.08, "volume_Å3_per_atom": 14.15, "magnetic_order": "none", "dimensions_of_bonding": 3, "is_polar": true, "nearest_neighbours_Å": {"Ru–P": 2.27, "Sc–P": 2.6, "Sc–Ru": 2.74}, "neighbours": {"Sc1": "5 P (1 at 2.60, 2 at 2.71 and 2 at 2.81 Å), 8 Ru at 2.80 to 3.23 Å and 2 Sc at 3.22 Å [1 more P at 3.32 Å]", "Sc2": "11 Ru at 2.74 to 3.34 Å and 7 P at 2.82 to 3.39 Å", "Ru1": "3 P at 2.37 Å, 5 Ru (1 at 2.67, 2 at 2.88 and 2 at 2.90 Å) and 4 Sc (1 at 2.80, 1 at 2.84 and 2 at 2.85 Å)", "Ru2": "4 P (1 at 2.31, 1 at 2.32 and 2 at 2.44 Å), 5 Ru (1 at 2.62, 2 at 2.85 and 2 at 2.99 Å) and 3 Sc (2 at 2.80 and 1 at 3.06 Å) [RuP₄ tetrahedron, angles 106 to 118°]", "Ru3": "3 P (1 at 2.31 and 2 at 2.43 Å), 6 Ru at 2.62 to 2.95 Å and 3 Sc (2 at 2.74 and 1 at 3.08 Å)", "Ru4": "4 P (1 at 2.27, 1 at 2.52 and 2 at 2.76 Å), 7 Ru at 2.89 to 2.99 Å and 4 Sc (1 at 3.13, 2 at 3.23 and 1 at 3.34 Å)", "Ru5": "4 P (1 at 2.32, 2 at 2.37 and 1 at 2.44 Å), 5 Sc (1 at 2.83, 2 at 2.84 and 2 at 3.01 Å) and 3 Ru (2 at 2.88 and 1 at 2.89 Å) [RuP₄ tetrahedron, angles 101 to 115°]", "P1": "6 Ru (1 at 2.31, 3 at 2.37 and 2 at 2.76 Å) and 3 Sc (1 at 2.60 and 2 at 2.82 Å)", "P2": "7 Ru at 2.27 to 2.44 Å and 2 Sc at 3.02 Å", "P3": "5 Ru at 2.32 to 2.52 Å and 4 Sc (2 at 2.71 and 2 at 2.81 Å)"}, "lowest_mixture_of_other_formulas": [{"formula": "Sc5Ru19P12", "space_group": "P-62m", "share_of_atoms": 0.514, "formation_energy_eV_per_atom": -0.882, "structure_is_by_analogy": true}, {"formula": "ScRuP", "space_group": "P-62m", "share_of_atoms": 0.386, "formation_energy_eV_per_atom": -1.291, "structure_is_from": "the Materials Project"}, {"formula": "Ru", "share_of_atoms": 0.1}], "energy_above_that_mixture_meV_per_atom": 76}, "structure": {"cell": {"a": 3.971, "b": 23.118, "c": 6.164}, "sites": [["Sc", "4a", 0, 0.0205, 0], ["Sc", "4a", 0, 0.327, 0.0198], ["Ru", "4a", 0, 0.0962, 0.3551], ["Ru", "4a", 0, 0.2064, 0.8156], ["Ru", "4a", 0, 0.2076, 0.2412], ["Ru", "4a", 0, 0.3697, 0.5378], ["Ru", "4a", 0, 0.4436, 0.1594], ["P", "4a", 0, 0.1085, 0.7376], ["P", "4a", 0, 0.2716, 0.5289], ["P", "4a", 0, 0.4566, 0.7856]], "relaxed_in": "r²SCAN", "before_relaxation": {"source": "a calculated one from the Alexandria database", "space_group": "Cmc2_1", "cell": {"a": 3.992, "b": 23.34, "c": 6.182}, "sites": [["Sc", "4a", 0, 0.0207, 0], ["Sc", "4a", 0, 0.3274, 0.0222], ["Ru", "4a", 0, 0.0961, 0.3559], ["Ru", "4a", 0, 0.2063, 0.8157], ["Ru", "4a", 0, 0.2075, 0.2441], ["Ru", "4a", 0, 0.3699, 0.5374], ["Ru", "4a", 0, 0.4439, 0.1608], ["P", "4a", 0, 0.1084, 0.7404], ["P", "4a", 0, 0.272, 0.5305], ["P", "4a", 0, 0.4569, 0.7855]]}}, "notes_on_the_results": {"notes": ["Through its 5 P, Sc1 shares edges with 4 Sc and 8 Ru, and corners with 10 Sc (Sc–P–Sc 106 to 136°) and 10 Ru. Through its 7 P, Sc2 shares faces with 6 Ru, edges with 6 Sc and 5 Ru, and corners with 8 Sc and 17 Ru. Through its 3 to 4 P, each Ru shares faces with 0 to 3 Sc, edges with 0 to 4 Sc and 2 to 5 Ru, and corners with 5 to 6 Sc and 9 to 14 Ru (Ru–P–Ru 73 to 156°).", "No lower state came from starting with parallel or opposed spins."]}, "run_times": {"relaxation_and_ground_state": ["The learned potential PET-MAD, first guess at the structure, which DFT may not use (20 atoms): 9 s on 4 vCPUs (AMD EPYC).", "r²SCAN single point, 2 runs (20 atoms): 37 s (120 k-points, light settings) and 54 s (36 k-points, spin-polarised) on 4 vCPUs (Intel Xeon).", "r²SCAN single point, 9 runs: from 16 s (20 atoms, 120 k-points, spin-polarised, light settings) to 78 s (40 atoms, 60 k-points, spin-polarised, light settings) on 16 vCPUs (Intel Xeon), summing to 4.9 min.", "r²SCAN relaxation (20 atoms, 144 k-points, 9 steps): 72 s on 16 vCPUs (Intel Xeon).", "r²SCAN single point with band energies (20 atoms, 160 k-points, bands at 186 k-points): 52 s on 16 vCPUs (Intel Xeon).", "Together these used 2.0 vCPU-hours."]}}